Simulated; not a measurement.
{"formula": "La3AlN", "space_group": "Pm-3m", "property": "plasma frequency and Fermi velocity", "method": {"name": "r²SCAN+rVV10", "program": "The DFT code and BoltzTraP2 26.3.1", "known_error": "In our tests on 28 metals, its plasma frequencies missed the measured ones by 13% in the median and were mostly too high, most of all in the magnets Fe and FeSn, at 1.7 and 2.6 times the measured."}, "notes": ["BoltzTraP2 interpolated the bands from 168 irreducible k-points. The sums over the Fermi surface are at 300 K, without spin–orbit coupling. The plasma frequency is Drude's, unscreened. All electrons are taken to have one mean free path λ, which isn't calculated. Correlations that make electrons heavier are left out."], "structure": {"cell": {"a": 5.082}, "sites": [["La", "3c", 0, 0.5, 0.5], ["Al", "1a", 0, 0, 0], ["N", "1b", 0.5, 0.5, 0.5]], "relaxed_in": "r²SCAN+rVV10", "starting_structure": "a calculated one from the Materials Project"}, "values": {"plasma_frequency_eV": 3.37, "rms_fermi_velocity_1e5_m_per_s": 5.0, "resistivity_times_mean_free_path_1e-16_ohm_m2": 21.8}, "ground_state": {"method": "r²SCAN+rVV10", "program": "dft", "energy_above_hull_meV_per_atom": 0, "magnetic_order": "none"}, "run_times": {"this_property": ["r²SCAN+rVV10 single point with band energies, 3 runs (5 atoms, 500 k-points): from 6 s (bands at 35 k-points) to 13 s (bands at 168 k-points) on 4 vCPUs, summing to 26 s.", "r²SCAN+rVV10 single point with band energies, 2 runs (5 atoms, 500 k-points, bands at 320 k-points): 8 to 10 s each on 16 vCPUs (Intel Xeon).", "BoltzTraP2, band interpolation and Boltzmann transport, 3 runs (5 atoms, 6 bands): from 4 s (35 irreducible k-points) to 5 s (168 irreducible k-points) on 4 vCPUs (AMD EPYC), summing to 13 s.", "Together these used 7.4 vCPU-minutes."]}}